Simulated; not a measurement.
{"formula": "Ca4N2ClF", "space_group": "R-3m", "property": "Bader charges", "method": {"name": "r²SCAN, with Bader's analysis of the density", "program": "our DFT code", "known_error": "In our tests on over 100 crystals, our DFT code's and VASP's mean charges of an element differed by 0.01 e in the median, and by about 0.3 e at most, in perchlorates, where our DFT code's match a calculation with all the electrons."}, "notes": ["A Bader charge is not an oxidation state: in a salt it's usually smaller, and in an alloy it also counts how the atoms share the space.", "Our own script averages the atoms' charges, and gives any maximum of the density on a bond between two like atoms of a non-metal or metalloid to those atoms.", "The remaining notes are on the crystal's structure and ground state.", "The gap in r²SCAN is typically 20 to 30% too narrow, by our tests."], "structure": {"cell": {"a": 3.586, "c": 36.79}, "sites": [["Ca", "6c", 0, 0, 0.1237], ["Ca", "6c", 0, 0, 0.3899], ["N", "6c", 0, 0, 0.2432], ["Cl", "3a", 0, 0, 0], ["F", "3b", 0, 0, 0.5]], "relaxed_in": "r²SCAN", "starting_structure": "a calculated one, made by putting other elements into a structure from the Materials Project or the Crystallography Open Database and relaxing it with the learned potential PET-OMat"}, "values": {"mean_charges_e": {"Ca": 1.45, "N": -2.02, "Cl": -0.86, "F": -0.91}, "mean_basin_volumes_Å3": {"Ca": 12.9, "N": 20.3, "Cl": 27.9, "F": 16.5}}, "ground_state": {"method": "r²SCAN", "program": "our DFT code", "energy_above_hull_meV_per_atom": 6, "magnetic_order": "none"}, "run_times": {"this_property": ["Our DFT code, r²SCAN single point with Bader charges (8 atoms, 289 k-points): 12 s on 4 vCPUs (Intel Xeon)."]}}